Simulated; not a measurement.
{"formula": "Zr2RuRh", "space_group": "P4/mmm", "property": "Mössbauer parameters", "of": {"nucleus": "99Ru"}, "method": {"name": "r²SCAN", "program": "dft", "known_error": "In our tests its isomer shifts missed 11 measured ones by 0.06 mm/s on average, of a range of 1.9."}, "notes": ["The parameters are for atoms at rest. Velocities are for the γ ray of 89.4 keV. The coupling is eQVzz, for the excited level's tabulated quadrupole moment Q of +231 mb (Stone, IAEA, INDC(NDS)-0833, 2021).", "The isomer shift is against Ru metal, from the density at the nucleus by a straight line that is fitted to the measured shifts of 11 sites. Four of those are complex ions, which we calculated in salts of our own choice. We haven't compared this nucleus's calculated couplings with measured ones."], "structure": {"cell": {"a": 4.615, "c": 3.28}, "sites": [["Zr", "2e", 0, 0.5, 0.5], ["Ru", "1a", 0, 0, 0], ["Rh", "1c", 0.5, 0.5, 0]], "relaxed_in": "r²SCAN", "starting_structure": "a calculated one from the Alexandria database"}, "values": {"sites": {"Ru": {"isomer_shift_mm_per_s": -0.01, "quadrupole_coupling_mm_per_s": -0.16, "Vzz_1e21_V_per_m2": -2.01, "asymmetry": 0, "Vzz_axis": "along c"}}}, "ground_state": {"method": "r²SCAN", "program": "dft", "energy_above_hull_meV_per_atom": 48, "magnetic_order": "none"}, "notes_on_the_results": {"notes": ["By Löwdin's projections, Ru's d orbitals hold 7.45 electrons, and dxy + dx²−y² − (dxz + dyz)/2 − dz² is +0.02, with z along the axis of Vzz. These counts move charge from anions to cations, so they compare only between sites with like neighbours, and to about 0.03 electron. A positive imbalance makes Vzz more positive, but uneven p orbitals, which aren't counted, often outweigh it."]}, "run_times": {"this_property": ["r²SCAN single point with electric field gradients (4 atoms, 13,872 k-points): 16 s on 16 vCPUs (Intel Xeon).", "r²SCAN single point with electric field gradients (4 atoms, 5,508 k-points): 28 s on 4 vCPUs (Intel Xeon).", "r²SCAN single point (4 atoms, 2,800 k-points): 57 s on 4 vCPUs (Intel Xeon).", "Together these used 9.9 vCPU-minutes."]}}